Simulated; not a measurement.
{"formula": "Mg7Au2Ga", "space_group": "P3m1", "property": "optical response and colour of a metal", "method": {"name": "r²SCAN", "program": "dft", "known_error": "In our tests on 21 metals, its reflectance near 633 nm missed the measured one by 4 percentage points in the median, but by 19 to 28 in copper, TiN and AuAl₂, and in an earlier test by 38 in VN."}, "notes": ["The spectrum is that of independent particles, without local fields or spin–orbit coupling. The free electrons' damping isn't calculated, but taken as 0.1 eV. The transitions between bands are smeared by 0.1 eV, and their lifetimes, which would smooth peaks and dips, are left out.", "A reflectance is a flat surface's at normal incidence, and the colour is that of its mirror reflection in daylight. They and ε are means over polarisations. The film is free-standing and has that mean ε, and the sunlight is AM1.5G. The sphere is far smaller than the wavelength, and a value for a range is a mean over photon energy. The dip is the lowest clear local minimum from 390 to 750 nm, and its place is only rough.", "r²SCAN puts the filled d bands of Au too high, so any transitions from them begin too low, in a true metal by some tenths of an eV.", "The lowest plasmon is taken as the first energy at which ε₁ rises through zero with an ε₂ under 2, or under 5 if that zero is sharp. The strongest peak of energy loss can lie far higher. Over 8 eV ε₁ often grazes zero, so the plasmon can be many eV wide, and another zero could have counted. Its energy hasn't been tested against measurement."], "structure": {"cell": {"a": 4.607, "c": 11.297}, "sites": [["Mg", "1a", 0, 0, 0], ["Mg", "1a", 0, 0, 0.2574], ["Mg", "1a", 0, 0, 0.5273], ["Mg", "1b", "1/3", "2/3", 0.366], ["Mg", "1b", "1/3", "2/3", 0.8513], ["Mg", "1c", "2/3", "1/3", 0.1431], ["Mg", "1c", "2/3", "1/3", 0.6869], ["Au", "1a", 0, 0, 0.7642], ["Au", "1b", "1/3", "2/3", 0.1087], ["Ga", "1c", "2/3", "1/3", 0.4226]], "relaxed_in": "r²SCAN", "starting_structure": "a calculated one from the Alexandria database"}, "values": {"unscreened_plasma_energy_of_free_electrons_eV": 5.53, "least_unscreened_plasma_energy_over_polarisations_eV": 4.94, "polarisation_of_plasmon_and_onset": "across c", "lowest_plasmon_eV": 10.38, "interband_onset_eV": null, "reflectance_percent": {"450 nm": 70, "550 nm": 68, "633 nm": 60, "650 nm": 58}, "permittivity_at_633_nm": {"ε1": -3.3, "ε2": 27}, "dip_in_reflectance": {"wavelength_nm": 700, "reflectance_percent": 54}, "interband_ε2": {"0.5 eV": 90, "0.75 eV": 55, "1 eV": 35, "1.25 eV": 19, "1.5 eV": 14, "2 eV": 27, "3 eV": 9.8, "5 eV": 2.6}, "plasmonic_quality_−ε1/ε2_at_633_nm": 0.12, "colour_CIELAB": {"L*": 85, "a*": -3, "b*": -2, "C*": 4}, "sunlight_absorbed_by_an_opaque_piece_percent": 28, "daylight_through_a_10_nm_film_percent": 18, "width_of_hyperbolic_range_eV": 0.0, "absorption_of_a_small_sphere_in_water_um2_per_um3": {"400 to 700 nm": 13, "700 to 1350 nm": 5.2}, "mean_interband_ε2_from_800_to_2500_nm": 38}, "ground_state": {"method": "r²SCAN", "program": "dft", "energy_above_hull_meV_per_atom": 56, "magnetic_order": "none"}, "notes_on_the_results": {"notes": ["The free electrons' plasma energy is 5.53 eV (5.8 across c and 4.9 along c). The plasmon is given for light polarised across c, where the crystal conducts best. That polarisation's ε₁ first rises through zero at 1.72 eV, but with an ε₂ of 14 that is too damped to count as a plasmon. The lowest zero that is sharp, or has little loss, is the plasmon at 10.38 eV.", "Up to 8 eV, the mean ε₂ of the transitions between bands has a local peak of 27 at 2.0 eV. For light polarised across c, the ε₂ of the transitions between bands is already over 1 at 0.3 eV, the lowest energy that is looked at, so no onset is given. A clear window, in which it stays under 1 just above the plasmon, is looked for only where the plasmon lies under 5 eV.", "At 633 nm, by axis, ε is −3.5 + 33i across c and −2.9 + 15i along c. Depending on the polarisation, it reflects 63% across c and 53% along c, a contrast of 10 points.", "Between 0.5 and 5 eV, a small sphere of it in water absorbs with its most prominent peak at 1.68 eV, where its cross-section for each volume is 12 μm² per μm³ and ε is −3.5 + 13i for the polarisation that absorbs most. By 5 eV that cross-section has risen further, to 205. The sphere's plasmon needs ε₁ near −3.5 and a small ε₂.", "From 1.73 eV to 1.92 eV, ε₁ is negative for one polarisation and positive for another. But to count as hyperbolic it has to be larger in size than ε₂ in both, and no such range is 0.05 eV wide. Within that stretch it comes nearest at 1.80 eV, where ε is 5.5 + 19i across c and −9.7 + 12i along c."]}, "run_times": {"this_property": ["r²SCAN single point with independent-particle optics (10 atoms, 400 k-points, 123 bands, k·p interpolation between the k-points): 1.9 min on 4 vCPUs (AMD EPYC)."]}}